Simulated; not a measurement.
{"series": "NH₃ splitting across the bonds of amorphous Al₂SiO₅", "what_changes": "the bond", "about": "These values are gathered from the members' own records, and the series may have further members that aren't given here. A pair of members is compared in the methods that have both. The methods disagree on it if two put it in opposite orders, each by more than any stated margin, and it's otherwise too close to tell if one is within that margin. Signs are counted likewise. A percentage is null where the mean size is within the margin. Agreement between methods doesn't show that they're right.", "quantities": [{"quantity": "the lowest top over the free gas, in eV", "methods_and_checks": ["Plane-wave PAW DFT in VASP 6.6.1, at Γ, in periodic amorphous cells with no surface, which a learned potential quenched or annealed and DFT relaxed. The learned potential PET-MAD searched the bonds, and r²SCAN+rVV10 repeated a few. The other methods are single points at its structures. A molecule H–Y splits across a bond M–X, to give M–Y and X–H. It reacts, with no second one to help it, and energies have no zero-point term. A top is a path's highest saddle, and its barrier counts from the lowest minimum found before it, inside the film. A lowest value is among the few bonds that DFT repeated, and a typical one is a mean over about three near the potential's median. Energies over the free gas include the strain of making room in a cell of fixed volume, which a surface would spare, and which can outweigh the bonds' own energies in a dense film or for a large molecule. At a metal, Y usually ends among several cations, of which M is only one and needn't be the nearest, so a film's different bonds can give much the same products. In a silicate X may have no second Si, so that the reaction there cuts no bridge between two Si. These reactions missed our thin check against measurements: the lowest energies of reaction were about 1.1 eV (530%) too low, the measured ones lay between our lowest and typical ones, and one of three orders was wrong. In small molecules all four functionals put such tops about 0.2 eV (15%) under CCSD(T)'s, so their agreement doesn't bound the error. A typical value is also unsure by about 0.2 eV (11 to 27%), from the choice of bonds. In films with a metal, a harder search moved values by up to 0.4 eV (about half their size), and a large molecule's typical ones by far more."], "members": [{"member": "Al–O", "note": "M and X stay bonded.", "r²SCAN+rVV10": -0.39, "r²SCAN": -0.12, "rev-vdW-DF2": -0.28, "PBE0-D3(BJ)": -0.44}, {"member": "Si–O", "note": "M and X stay bonded.", "r²SCAN+rVV10": 0.52, "r²SCAN": 0.81, "rev-vdW-DF2": 0.79, "PBE0-D3(BJ)": 0.5}], "agreement": {"margin": 0.1, "all methods": {"on_each_member's_sign": {"agree": 2, "disagree": 0}, "on_each_pair's_order": {"agree": 1, "disagree": 0}}, "r²SCAN against r²SCAN+rVV10": {"on_each_member's_sign": {"agree": 2, "disagree": 0}, "on_each_pair's_order": {"agree": 1, "disagree": 0}, "mean_difference": 0.28, "mean_absolute_difference_as_percent_of_the_mean_size": 61.5, "mean_absolute_difference_in_changes_between_members_as_percent_of_their_mean_size": 2.2}, "rev-vdW-DF2 against r²SCAN+rVV10": {"on_each_member's_sign": {"agree": 2, "disagree": 0}, "on_each_pair's_order": {"agree": 1, "disagree": 0}, "mean_difference": 0.19, "mean_absolute_difference_as_percent_of_the_mean_size": 41.8, "mean_absolute_difference_in_changes_between_members_as_percent_of_their_mean_size": 17.6}, "PBE0-D3(BJ) against r²SCAN+rVV10": {"on_each_member's_sign": {"agree": 2, "disagree": 0}, "on_each_pair's_order": {"agree": 1, "disagree": 0}, "mean_difference": -0.035, "mean_absolute_difference_as_percent_of_the_mean_size": 7.7, "mean_absolute_difference_in_changes_between_members_as_percent_of_their_mean_size": 3.3}}}, {"quantity": "the barrier at the bond with the lowest top, in eV", "methods_and_checks": ["Plane-wave PAW DFT in VASP 6.6.1, at Γ, in periodic amorphous cells with no surface, which a learned potential quenched or annealed and DFT relaxed. The learned potential PET-MAD searched the bonds, and r²SCAN+rVV10 repeated a few. The other methods are single points at its structures. A molecule H–Y splits across a bond M–X, to give M–Y and X–H. It reacts, with no second one to help it, and energies have no zero-point term. A top is a path's highest saddle, and its barrier counts from the lowest minimum found before it, inside the film. A lowest value is among the few bonds that DFT repeated, and a typical one is a mean over about three near the potential's median. Energies over the free gas include the strain of making room in a cell of fixed volume, which a surface would spare, and which can outweigh the bonds' own energies in a dense film or for a large molecule. At a metal, Y usually ends among several cations, of which M is only one and needn't be the nearest, so a film's different bonds can give much the same products. In a silicate X may have no second Si, so that the reaction there cuts no bridge between two Si. These reactions missed our thin check against measurements: the lowest energies of reaction were about 1.1 eV (530%) too low, the measured ones lay between our lowest and typical ones, and one of three orders was wrong. In small molecules all four functionals put such tops about 0.2 eV (15%) under CCSD(T)'s, so their agreement doesn't bound the error. A typical value is also unsure by about 0.2 eV (11 to 27%), from the choice of bonds. In films with a metal, a harder search moved values by up to 0.4 eV (about half their size), and a large molecule's typical ones by far more."], "members": [{"member": "Al–O", "note": "M and X stay bonded.", "r²SCAN+rVV10": 1.41, "r²SCAN": 1.41, "rev-vdW-DF2": 1.4, "PBE0-D3(BJ)": 1.36}, {"member": "Si–O", "note": "M and X stay bonded.", "r²SCAN+rVV10": 1.25, "r²SCAN": 1.22, "rev-vdW-DF2": 1.41, "PBE0-D3(BJ)": 1.21}], "agreement": {"margin": 0.1, "all methods": {"on_each_member's_sign": {"agree": 2, "disagree": 0}, "on_each_pair's_order": {"agree": 0, "disagree": 0, "too_close_to_tell": 1}}, "r²SCAN against r²SCAN+rVV10": {"on_each_member's_sign": {"agree": 2, "disagree": 0}, "on_each_pair's_order": {"agree": 1, "disagree": 0}, "mean_difference": -0.015, "mean_absolute_difference_as_percent_of_the_mean_size": 1.1, "mean_absolute_difference_in_changes_between_members_as_percent_of_their_mean_size": 18.8}, "rev-vdW-DF2 against r²SCAN+rVV10": {"on_each_member's_sign": {"agree": 2, "disagree": 0}, "on_each_pair's_order": {"agree": 0, "disagree": 0, "too_close_to_tell": 1}, "mean_difference": 0.075, "mean_absolute_difference_as_percent_of_the_mean_size": 6.4, "mean_absolute_difference_in_changes_between_members_as_percent_of_their_mean_size": 106.3}, "PBE0-D3(BJ) against r²SCAN+rVV10": {"on_each_member's_sign": {"agree": 2, "disagree": 0}, "on_each_pair's_order": {"agree": 1, "disagree": 0}, "mean_difference": -0.045, "mean_absolute_difference_as_percent_of_the_mean_size": 3.4, "mean_absolute_difference_in_changes_between_members_as_percent_of_their_mean_size": 6.2}}}, {"quantity": "the lowest energy of reaction, in eV", "methods_and_checks": ["Plane-wave PAW DFT in VASP 6.6.1, at Γ, in periodic amorphous cells with no surface, which a learned potential quenched or annealed and DFT relaxed. The learned potential PET-MAD searched the bonds, and r²SCAN+rVV10 repeated a few. The other methods are single points at its structures. A molecule H–Y splits across a bond M–X, to give M–Y and X–H. It reacts, with no second one to help it, and energies have no zero-point term. A top is a path's highest saddle, and its barrier counts from the lowest minimum found before it, inside the film. A lowest value is among the few bonds that DFT repeated, and a typical one is a mean over about three near the potential's median. Energies over the free gas include the strain of making room in a cell of fixed volume, which a surface would spare, and which can outweigh the bonds' own energies in a dense film or for a large molecule. At a metal, Y usually ends among several cations, of which M is only one and needn't be the nearest, so a film's different bonds can give much the same products. In a silicate X may have no second Si, so that the reaction there cuts no bridge between two Si. These reactions missed our thin check against measurements: the lowest energies of reaction were about 1.1 eV (530%) too low, the measured ones lay between our lowest and typical ones, and one of three orders was wrong. In small molecules all four functionals put such tops about 0.2 eV (15%) under CCSD(T)'s, so their agreement doesn't bound the error. A typical value is also unsure by about 0.2 eV (11 to 27%), from the choice of bonds. In films with a metal, a harder search moved values by up to 0.4 eV (about half their size), and a large molecule's typical ones by far more."], "members": [{"member": "Al–O", "note": "M and X stay bonded.", "r²SCAN+rVV10": -1.21, "r²SCAN": -0.94, "rev-vdW-DF2": -1.05, "PBE0-D3(BJ)": -1.28}, {"member": "Si–O", "r²SCAN+rVV10": -0.58, "r²SCAN": -0.25, "rev-vdW-DF2": -0.6, "PBE0-D3(BJ)": -0.53}], "agreement": {"margin": 0.1, "all methods": {"on_each_member's_sign": {"agree": 2, "disagree": 0}, "on_each_pair's_order": {"agree": 1, "disagree": 0}}, "r²SCAN against r²SCAN+rVV10": {"on_each_member's_sign": {"agree": 2, "disagree": 0}, "on_each_pair's_order": {"agree": 1, "disagree": 0}, "mean_difference": 0.3, "mean_absolute_difference_as_percent_of_the_mean_size": 33.5, "mean_absolute_difference_in_changes_between_members_as_percent_of_their_mean_size": 9.5}, "rev-vdW-DF2 against r²SCAN+rVV10": {"on_each_member's_sign": {"agree": 2, "disagree": 0}, "on_each_pair's_order": {"agree": 1, "disagree": 0}, "mean_difference": 0.07, "mean_absolute_difference_as_percent_of_the_mean_size": 10.1, "mean_absolute_difference_in_changes_between_members_as_percent_of_their_mean_size": 28.6}, "PBE0-D3(BJ) against r²SCAN+rVV10": {"on_each_member's_sign": {"agree": 2, "disagree": 0}, "on_each_pair's_order": {"agree": 1, "disagree": 0}, "mean_difference": -0.01, "mean_absolute_difference_as_percent_of_the_mean_size": 6.7, "mean_absolute_difference_in_changes_between_members_as_percent_of_their_mean_size": 19.0}}}, {"quantity": "a typical top over the free gas, in eV", "methods_and_checks": ["Plane-wave PAW DFT in VASP 6.6.1, at Γ, in periodic amorphous cells with no surface, which a learned potential quenched or annealed and DFT relaxed. The learned potential PET-MAD searched the bonds, and r²SCAN+rVV10 repeated a few. The other methods are single points at its structures. A molecule H–Y splits across a bond M–X, to give M–Y and X–H. It reacts, with no second one to help it, and energies have no zero-point term. A top is a path's highest saddle, and its barrier counts from the lowest minimum found before it, inside the film. A lowest value is among the few bonds that DFT repeated, and a typical one is a mean over about three near the potential's median. Energies over the free gas include the strain of making room in a cell of fixed volume, which a surface would spare, and which can outweigh the bonds' own energies in a dense film or for a large molecule. At a metal, Y usually ends among several cations, of which M is only one and needn't be the nearest, so a film's different bonds can give much the same products. In a silicate X may have no second Si, so that the reaction there cuts no bridge between two Si. These reactions missed our thin check against measurements: the lowest energies of reaction were about 1.1 eV (530%) too low, the measured ones lay between our lowest and typical ones, and one of three orders was wrong. In small molecules all four functionals put such tops about 0.2 eV (15%) under CCSD(T)'s, so their agreement doesn't bound the error. A typical value is also unsure by about 0.2 eV (11 to 27%), from the choice of bonds. In films with a metal, a harder search moved values by up to 0.4 eV (about half their size), and a large molecule's typical ones by far more."], "members": [{"member": "Al–O", "note": "It's over 2 bonds. M and X stay bonded at 1 of them.", "r²SCAN+rVV10": 2.78, "r²SCAN": 3.09, "rev-vdW-DF2": 2.8, "PBE0-D3(BJ)": 2.76}, {"member": "Si–O", "note": "It's over 3 bonds. M and X stay bonded at 3 of them. A doubt at one of them: The path's stretches weren't all joined by saddles' own descents, so it may have a further hump.", "r²SCAN+rVV10": 2.16, "r²SCAN": 2.46, "rev-vdW-DF2": 2.22, "PBE0-D3(BJ)": 2.11}], "agreement": {"margin": 0.1, "all methods": {"on_each_member's_sign": {"agree": 2, "disagree": 0}, "on_each_pair's_order": {"agree": 1, "disagree": 0}}, "r²SCAN against r²SCAN+rVV10": {"on_each_member's_sign": {"agree": 2, "disagree": 0}, "on_each_pair's_order": {"agree": 1, "disagree": 0}, "mean_difference": 0.305, "mean_absolute_difference_as_percent_of_the_mean_size": 12.3, "mean_absolute_difference_in_changes_between_members_as_percent_of_their_mean_size": 1.6}, "rev-vdW-DF2 against r²SCAN+rVV10": {"on_each_member's_sign": {"agree": 2, "disagree": 0}, "on_each_pair's_order": {"agree": 1, "disagree": 0}, "mean_difference": 0.04, "mean_absolute_difference_as_percent_of_the_mean_size": 1.6, "mean_absolute_difference_in_changes_between_members_as_percent_of_their_mean_size": 6.5}, "PBE0-D3(BJ) against r²SCAN+rVV10": {"on_each_member's_sign": {"agree": 2, "disagree": 0}, "on_each_pair's_order": {"agree": 1, "disagree": 0}, "mean_difference": -0.035, "mean_absolute_difference_as_percent_of_the_mean_size": 1.4, "mean_absolute_difference_in_changes_between_members_as_percent_of_their_mean_size": 4.8}}}, {"quantity": "a typical energy of reaction, in eV", "methods_and_checks": ["Plane-wave PAW DFT in VASP 6.6.1, at Γ, in periodic amorphous cells with no surface, which a learned potential quenched or annealed and DFT relaxed. The learned potential PET-MAD searched the bonds, and r²SCAN+rVV10 repeated a few. The other methods are single points at its structures. A molecule H–Y splits across a bond M–X, to give M–Y and X–H. It reacts, with no second one to help it, and energies have no zero-point term. A top is a path's highest saddle, and its barrier counts from the lowest minimum found before it, inside the film. A lowest value is among the few bonds that DFT repeated, and a typical one is a mean over about three near the potential's median. Energies over the free gas include the strain of making room in a cell of fixed volume, which a surface would spare, and which can outweigh the bonds' own energies in a dense film or for a large molecule. At a metal, Y usually ends among several cations, of which M is only one and needn't be the nearest, so a film's different bonds can give much the same products. In a silicate X may have no second Si, so that the reaction there cuts no bridge between two Si. These reactions missed our thin check against measurements: the lowest energies of reaction were about 1.1 eV (530%) too low, the measured ones lay between our lowest and typical ones, and one of three orders was wrong. In small molecules all four functionals put such tops about 0.2 eV (15%) under CCSD(T)'s, so their agreement doesn't bound the error. A typical value is also unsure by about 0.2 eV (11 to 27%), from the choice of bonds. In films with a metal, a harder search moved values by up to 0.4 eV (about half their size), and a large molecule's typical ones by far more."], "members": [{"member": "Al–O", "note": "It's over 2 bonds. M and X stay bonded at 1 of them.", "r²SCAN": 2.2, "rev-vdW-DF2": 1.93, "PBE0-D3(BJ)": 1.84}, {"member": "Si–O", "note": "It's over 3 bonds. M and X stay bonded at 3 of them.", "r²SCAN+rVV10": 1.21, "r²SCAN": 1.5, "rev-vdW-DF2": 1.33, "PBE0-D3(BJ)": 1.12}]}]}